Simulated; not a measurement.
{"formula": "LuAgSn", "space_group": "P-62m", "property": "plasma frequency and Fermi velocity", "method": {"name": "r²SCAN", "program": "The DFT code and BoltzTraP2 26.3.1", "known_error": "In our tests on 28 metals, its plasma frequencies missed the measured ones by 13% in the median and were mostly too high, most of all in the magnets Fe and FeSn, at 1.7 and 2.6 times the measured."}, "notes": ["BoltzTraP2 interpolated the bands from 96 irreducible k-points. The sums over the Fermi surface are at 300 K, without spin–orbit coupling. The plasma frequency is Drude's, unscreened. All electrons are taken to have one mean free path λ, which isn't calculated. Correlations that make electrons heavier are left out.", "The remaining notes are on the crystal's structure and ground state.", "A real form can lie above another if it is made at high pressure or temperature. DFT can also misrank two forms, as r²SCAN puts rutile above anatase, and hcp Co above bcc."], "structure": {"cell": {"a": 7.272, "c": 4.426}, "sites": [["Lu", "3f", 0.4312, 0, 0], ["Ag", "3g", 0.7535, 0, 0.5], ["Sn", "1a", 0, 0, 0], ["Sn", "2d", "1/3", "2/3", 0.5]], "relaxed_in": "r²SCAN", "starting_structure": "a calculated one from the Materials Project"}, "values": {"plasma_frequency_eV": 1.85, "rms_fermi_velocity_1e5_m_per_s": 4.83, "resistivity_times_mean_free_path_1e-16_ohm_m2": 71.4, "lowest_plasma_frequency_eV": 1.53, "highest_plasma_frequency_eV": 2.36, "resistivity_times_mean_free_path_along_best_axis_1e-16_ohm_m2": 46.5, "resistivity_times_mean_free_path_along_worst_axis_1e-16_ohm_m2": 97.6}, "ground_state": {"method": "r²SCAN", "program": "dft", "energy_above_hull_meV_per_atom": 15, "magnetic_order": "none"}, "notes_on_the_results": {"notes": ["The plasma frequency is 1.53 eV in the ab plane and 2.36 along c, with a root mean square of 1.85. On their own k-mesh, these sums have 0.13 states per eV and atom at the Fermi level.", "The resistivity times λ is 97.6 × 10⁻¹⁶ Ω m² in the ab plane and 46.5 along c, with a harmonic mean of 71.4.", "The remaining notes are on the crystal's structure and ground state.", "The crystal lies 15 meV per atom above another structure of this formula, one from the Materials Project in space group P6_3mc."]}, "run_times": {"this_property": ["r²SCAN single point with band energies, 2 runs (9 atoms, 324 k-points): 30 s (bands at 48 k-points) and 47 s (bands at 96 k-points) on 4 vCPUs (AMD EPYC).", "r²SCAN single point with band energies (9 atoms, 324 k-points, bands at 320 k-points): 28 s on 16 vCPUs (AMD EPYC).", "BoltzTraP2, band interpolation and Boltzmann transport, 2 runs (9 atoms, 5 bands): 4 s (48 irreducible k-points) and 4 s (96 irreducible k-points) on 4 vCPUs (AMD EPYC).", "Together these used 13 vCPU-minutes."]}}